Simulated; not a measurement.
{"formula": "Ti4GeSi7", "space_group": "I2_12_12_1", "property": "dilute substitutional solute", "of": {"solute": "B", "on_the_site_of": "Si"}, "method": {"name": "r²SCAN supercell, relaxed in a fixed cell and corrected for its strain", "program": "dft", "known_error": "In pure non-magnetic metals, plain r²SCAN missed 22 measured heats of solution by 0.13 eV on average and up to 0.5, 32 changes of volume by 0.6 Å³ and up to 3.8, with transition metals' the worst, and 18 bindings with a vacancy by 0.07 eV and up to 0.2, and all three heats at saturation were 0.3 to 0.7 eV too high; no compound was checked."}, "notes": ["No site between the atoms was calculated, and B usually prefers one in a metal. Each relaxation kept its starting symmetry, so a lower form with less would have been missed. Zero-point motion and the entropy of vibrations are left out.", "An element's sites are numbered in the order in which the structure lists them."], "structure": {"cell": {"a": 8.28, "b": 8.553, "c": 9.618}, "sites": [["Ti", "4a", 0.2494, 0, 0.25], ["Ti", "4b", 0.25, 0.5006, 0], ["Ti", "4c", 0, 0.25, 0.3747], ["Ti", "4c", 0, 0.25, 0.8766], ["Ge", "4a", 0.5862, 0, 0.25], ["Si", "4a", 0.9164, 0, 0.25], ["Si", "8d", 0.0894, 0.0015, 0.0031], ["Si", "8d", 0.1624, 0.2509, 0.1257], ["Si", "8d", 0.1633, 0.2461, 0.6218]], "relaxed_in": "r²SCAN", "starting_structure": "an ordered model of a disordered alloy, made by putting other elements into a structure from the Materials Project or the Crystallography Open Database and relaxing it with the learned potential PET-OMat"}, "values": {"replaces": "Si", "site": ["Si", "8d", 0.0894, 0.0015, 0.0031], "heat_of_solution_from_its_element_eV": 1.66, "chemical_potential_of_the_replaced_atom_for_that_heat_from_its_element_eV": -0.05, "heat_of_solution_at_saturation_eV": 2.56, "change_of_volume_Å3_per_solute_atom": -5.9}, "ground_state": {"method": "r²SCAN", "program": "dft", "energy_above_hull_meV_per_atom": 45, "magnetic_order": "none"}, "notes_on_the_results": {"notes": ["One atom of B took the place of one of Si in a supercell of 96 atoms that repeats every 11.9 Å, and the atoms were relaxed in the fixed cell. Each of four unlike sites was calculated.", "Its heat of solution on Si2 is 1.66 eV, counted from α-rhombohedral B (space group R-3m). That is for the growth of the host that favours the solute most, with a chemical potential, counted from the element at 0 K, of −0.05 eV for Si, in equilibrium with elemental Ge and solid TiSi from the Materials Project. It would be 1.69 eV on Si4, 1.71 eV on Si1 and 1.75 eV on Si3. At saturation the heat on Si2 is 2.56 eV, with chemical potentials, counted from the elements at 0 K, of −0.90 eV for B and −0.05 eV for Si, in equilibrium with elemental Ge, solid TiSi from the Materials Project and solid TiB₂ from the Materials Project. The higher that is, the less dissolves there. The other elements' sites weren't calculated, and may be cheaper. The host lies 45 meV per atom above its competing phases, which set the chemical potentials. Its own atoms' are on average that much higher, and one element's may be several times that, which would shift the heats.", "Relaxing moves the nearest atoms: 4 Si by 0.06 to 0.19 Å inwards; 5 Ti by 0.03 Å inwards on average; 1 Ge by 0.05 Å inwards. By the cell's stress and the host's bulk modulus, each atom of B would shrink the crystal by 5.9 Å³, or 41% of a mean atom's volume. No moment was put on the solute."]}, "run_times": {"this_property": ["Choice of a supercell: 1 s on 16 vCPUs (AMD EPYC).", "r²SCAN single point (24 atoms, 500 k-points): 2.1 min on 4 vCPUs (Intel Xeon 6975P-C).", "r²SCAN single point, 2 runs (24 atoms, 500 k-points): 4 s each on one H100 GPU.", "r²SCAN single point, 8 runs (96 atoms): from 2.0 min (16 k-points, spin-polarised) to 8.0 min (5×5×5 k-mesh) on 16 vCPUs, summing to 41 min.", "r²SCAN relaxation in a fixed cell, 8 runs (96 atoms, 16 k-points): from 79 s (4 steps) to 3.2 min (7 steps) on 16 vCPUs (AMD EPYC), summing to 15 min.", "Together these used 15 vCPU-hours and 8 s of an H100.", "Its runs, timed or not, include those on the perfect crystal, but not any shared ones behind its elements' energies and its competing phases."]}}